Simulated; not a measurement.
{"film": "amorphous In–Ga oxide (In:Ga = 1:5)", "defect": "a doubly ionised oxygen vacancy", "series": "Oxygen vacancies in whole cells of amorphous In–Ga–Zn oxides, from film to film", "method": "Plane-wave PAW DFT in our DFT code, at the one k-point (¼, ¼, ¼) and at the film's own fixed lattice. r²SCAN found the structures, with the middle of a smooth cutoff at 330 eV in the searches and then at 540 eV. HSE06, DD-PBE0 and HISS are single points at those structures, at 510 eV. DD-PBE0 has 1/ε∞ = 0.298 of exact exchange, by the film's calculated ε∞, and HISS is a double range-separated hybrid. An even number of electrons was relaxed without spin, and then tested for a lower magnetic state in r²SCAN, but not in the hybrids. \"HSE06, relaxed\" has each structure converged again in HSE06. The search alone was at the k-point (½, ½, ½). A site is named by the metals about its O in the perfect film. A vacancy's site is the O's place that is left over when all O are matched to those by the least movement. The vacancy was relaxed at every O, and again with each near O halfway into it. Further starts came from a learned potential, which relaxed nine hard shakes at every O, and annealed the 16 lowest sites for 16 ps at up to 900 K. The neutral vacancy was relaxed at every O and about the lowest ionised forms, with metals drawn together, but had no anneal of its own, which may raise the level. A neutral form counts only if it keeps its electrons, though one that gives them to the conduction band may lie lower. A minimum or a hop wasn't kept if its atoms that move over 0.5 Å (16 or more, for a neutral form) form a chain across the cell, and so join their own images. A glass can relax for good when it's disturbed. So at low or limiting minima the defect was undone and the film relaxed, and any gain of over 0.05 eV was added back there, and at each minimum that is nearer to that film than to the first. That test can miss a gain, so a low site may still owe some of its depth to one. It can also find a gain that a form hadn't taken, which puts that form too high. A vacancy's O was put back in its own place and in other holes, 24 of them for the lowest sites. A minimum's chain across the cell was counted from the first film. But once the search had ended, up to two refused minima of charge +2 were tested further, if they lay over 0.05 eV under the lowest and had no chain as counted from a film that had relaxed for good. Each was kept if it stayed that low after more tests for a gain, and also after allowing for its change against plain vacancies in a cell four times as large. A gain that those tests found was also added back at any kept minimum that is nearer to its film than to every earlier one. The table's energies are r²SCAN single points at 540 eV on the search's structures. An O's lowest minimum may also be one that the search for hops came upon, and the low sites were searched hardest. The cell's lowest were relaxed again at 540 eV. A linear fit of ours, of the hybrids' energies to interatomic distances, then picked any further minima of charge +2 that a hybrid might put under the lowest, and up to three of those were converged too. One was passed over if it lay in another relaxed film, or if its own or a neighbour's undoing showed a gain in r²SCAN, or by that fit one of over half its depth in a hybrid. No value is the fit's. A formation energy has the Fermi level at the same method's conduction edge, with the atoms at rest, counts O from ½O₂ and H from ½H₂, and has Kumagai and Oba's correction for a charge's images, as the mean over the cell's converged structures at that charge. The level is the Fermi level at which the lowest forms that were found at the two charges tie, wherever they lie in the cell. It's counted from that edge, so one in the gap is negative. Lengths, charges and harmonic wavenumbers are r²SCAN's. In, Ga and Zn count as bonded to O within 2.65, 2.35 and 2.5 Å, and to H within 2.45, 2.2 and 2.25. A bond to O is broken or made if it passes that by 0.15 Å on both sides.", "film's_making": "The film is modelled by 8 cubic, periodic and stoichiometric cells of 180 atoms, with no surface and no hydrogen of their own. A learned potential cooled each from a melt, at 10 K/ps from 1,900 to 700 K, at no pressure. r²SCAN relaxed the cells to zero pressure, though a cube keeps a shear stress of about 1 GPa, and aged them: it put a vacancy (neutral, and +2) or a proton at each O, or a hydride beside each metal atom, relaxed, undid that and relaxed again, and kept any form that was over 0.04 eV lower with no O–O or metal–metal bond. A wider search can still find lower ones. A sputtered or ALD film isn't made so, and its structure may differ.", "known_errors": "In six cells of different compositions, r²SCAN's search for the ionised vacancy went on with more starts at every O, about 65% more hops and a longer anneal at 1,000 K, which lowered the lowest site in two, by 0.05 and 0.15 eV (2 and 10% of the long-range barrier). None of those cells was of lowered density. A minimum that is nearer to several relaxed films than to the first takes the greatest of their gains, which may be too much. At the search's own sites every method takes r²SCAN's gain, which the lowest has in about a third of the cells. Some of a site's depth in a hybrid may be a gain of the film's that r²SCAN lacks. The remaining tests were of defects at single sites in such films. Forms in five compositions were relaxed again in cells eight times as large, in r²SCAN at the lower cutoff and with no new search. Some bare vacancies then gave their electrons to the band, and fell by 0.4 to 1.5 eV (30% of r²SCAN's gap or more), so the small cell can hold forms that a film wouldn't. They were all three neutral ones whose filled level lay within 0.3 eV of the conduction edge, three of 13 from there to 0.7, and seven of nine at +1 within 0.6, but none of 13 deeper forms. With electrons kept at the defect, 39 levels moved by 0.05 eV (root mean square; 4% of that gap), and 81 formation energies by 0.06, but 20 others, in which more than five atoms move over 0.5 Å, by 0.18 (15%). At the same structures, 16 r²SCAN levels differed in VASP by 0.04 eV, and 40 formation energies by 0.07 (root mean squares; 3 and 5% of the gap). From each method's conduction edge, 29 levels lay on average 0.57 eV higher in r²SCAN than in the RPA with G₀W₀'s edge, and 0.40 higher in HSE06 (19 and 14% of G₀W₀'s gap). DD-PBE0's and HISS's differed from the RPA's by 2 and 5% of it (root mean squares), though their gaps are 17% wider.", "lab_check": "We found no measured thermodynamic level or formation energy of this defect in an amorphous film, so those and their trends with composition are unchecked. In crystalline ZnO, each method makes the vacancy deep, with no stable +1 charge, as is observed. Its filled level's depth there was 32% (1.0 eV) less than its absorption peak's energy in HSE06, which misses our bar of 0.8 eV, and 9 to 11% less in DD-PBE0 and HISS. With no bar set, 53 neutral vacancies' filled levels in amorphous InGaZnO₄ were compared with the mean optical depths of states in two sorts of transistor, which were put down to vacancies only by comparison with DFT. On average HSE06's were 17 and 31% too shallow, DD-PBE0's 36 and 13% too deep, and HISS's within 15%. HSE06's gap of amorphous InGaZnO₄ is 21% under measured ones, and DD-PBE0's and HISS's are 8 to 9% over.", "cell": {"name": "cell 7", "atoms": "In12 Ga60 O108", "side_Å": 12.94, "film's_density_g/cm³": 5.5, "defects_per_cm³": "5e+20"}, "table_in_r²SCAN": {"columns": "the O that was taken out and its metals; after a plain relaxation, the O whose place is vacant, the furthest move of an atom in Å and the energy; and the energy of the lowest minimum that was found with the first O's place vacant. Energies are in eV, over the table's lowest.", "rows": ["72 InGa2 72 0.6 0.86 0.79", "73 InGa3 103 1.9 1.32 2.22", "74 Ga3 74 1.3 2.28 2.23", "75 Ga3 158 2.6 1.42 2.20", "76 Ga3 76 1.0 2.43 2.09", "77 Ga3 77 1.2 0.37 0.20", "78 Ga3 78 0.4 0.74 0.71", "79 InGa3 79 0.9 0.66 0.60", "80 Ga3 80 1.0 1.45 1.45", "81 Ga3 81 1.1 3.02 3.02", "82 In2Ga 82 0.5 2.95 2.94", "83 InGa2 83 1.1 1.29 1.23", "84 InGa3 84 1.2 2.73 0.72", "85 InGa2 85 0.9 3.50 2.97", "86 In2Ga2 86 0.8 2.35 2.27", "87 InGa2 159 2.4 1.51 1.92", "88 Ga3 88 1.3 2.72 1.76", "89 Ga3 126 1.7 1.70 1.47", "90 Ga3 90 0.7 2.09 1.32", "91 Ga3 78 2.3 0.74 1.16", "92 Ga3 92 1.1 4.02 4.02", "93 InGa2 93 1.0 2.87 2.77", "94 Ga3 134 1.6 1.30 1.42", "95 Ga3 95 1.1 2.47 2.47", "96 Ga3 96 1.4 2.13 2.05", "97 Ga3 97 1.1 1.40 1.40", "98 Ga3 98 1.3 1.97 1.97", "99 InGa2 99 0.7 1.81 1.81", "100 Ga3 100 0.8 1.86 1.86", "101 InGa2 101 1.4 1.03 1.03", "102 Ga3 102 0.8 0.41 0.14", "103 In2Ga 103 0.9 1.32 1.32", "104 Ga3 104 0.8 2.99 2.99", "105 Ga3 105 1.2 1.75 1.34", "106 Ga3 102 1.5 0.94 2.59", "107 InGa2 107 1.0 1.59 1.59", "108 InGa2 108 1.0 2.01 1.89", "109 In2Ga 77 2.5 0.57 none", "110 Ga3 110 0.8 2.36 2.35", "111 Ga3 111 1.5 1.82 1.31", "112 InGa2 112 1.0 1.06 0.93", "113 Ga3 113 1.3 1.79 1.75", "114 InGa2 114 1.0 3.60 3.60", "115 Ga3 77 1.6 0.57 none", "116 In3Ga 116 0.9 2.79 2.79", "117 Ga3 117 1.3 0.93 0.93", "118 InGa2 117 2.7 0.93 none", "119 Ga3 119 0.8 2.71 2.22", "120 Ga3 120 0.9 1.09 0.94", "121 InGa2 121 0.8 0.96 0.71", "122 Ga3 122 0.7 1.58 1.12", "123 In2Ga2 123 1.0 1.26 1.15", "124 Ga4 124 0.8 0.63 0.24", "125 Ga3 125 1.4 1.81 1.81", "126 Ga3 126 0.6 1.01 1.01", "127 Ga4 136 2.4 0.51 1.28", "128 In2Ga2 128 1.1 1.82 1.60", "129 InGa2 129 1.4 2.65 2.62", "130 Ga3 130 1.6 1.31 1.31", "131 Ga3 131 0.8 1.58 1.59", "132 InGa2 151 3.3 0.65 none", "133 Ga3 133 1.2 0.91 0.91", "134 Ga3 134 0.8 1.18 1.18", "135 InGa2 136 1.5 1.50 2.52", "136 InGa2 136 0.8 0.51 0.23", "137 Ga3 117 1.4 0.93 1.55", "138 In2Ga2 138 0.4 1.30 1.30", "139 InGa2 139 1.1 1.13 1.13", "140 Ga3 140 1.1 2.03 2.03", "141 InGa2 141 0.6 3.01 3.01", "142 Ga3 142 1.2 2.08 1.73", "143 Ga3 143 0.9 2.39 2.39", "144 Ga3 144 1.1 1.64 1.64", "145 Ga3 145 0.7 0.93 0.82", "146 Ga3 146 0.8 1.79 1.64", "147 InGa2 102 2.5 0.34 2.49", "148 Ga4 148 0.9 1.25 1.24", "149 Ga3 149 0.9 3.61 3.61", "150 In3Ga 150 1.2 1.79 1.74", "151 Ga3 151 1.2 0.65 0.65", "152 InGa2 152 1.2 1.54 1.54", "153 Ga3 153 1.2 1.66 1.49", "154 Ga3 77 2.2 0.53 2.62", "155 InGa2 123 1.6 1.86 1.91", "156 Ga4 156 0.7 1.84 1.84", "157 Ga3 157 1.3 1.67 1.65", "158 InGa3 158 0.6 1.42 1.23", "159 In2Ga2 159 0.4 1.51 1.37", "160 Ga3 160 0.8 2.14 1.72", "161 Ga3 161 1.4 1.34 1.28", "162 InGa2 162 0.9 1.89 1.31", "163 InGa3 163 1.4 1.92 1.75", "164 In2Ga 164 0.4 1.31 1.31", "165 InGa2 165 0.7 2.37 1.88", "166 InGa2 166 0.6 2.33 2.33", "167 In2Ga 167 1.1 1.59 1.49", "168 InGa3 168 0.6 0.71 0.71", "169 InGa3 79 2.3 0.99 1.80", "170 InGa2 170 0.6 2.53 2.50", "171 Ga3 171 1.1 2.05 2.05", "172 InGa2 172 0.8 0.00 0.00", "173 InGa2 168 2.9 0.71 none", "174 Ga3 174 0.8 1.98 1.98", "175 In2Ga 175 0.8 1.90 1.90", "176 Ga3 168 1.5 0.93 0.93", "177 Ga3 177 0.6 1.27 1.27", "178 InGa3 178 1.3 2.77 2.77", "179 Ga3 179 0.8 1.74 1.25"], "after_a_plain_relaxation": {"mean_eV": 1.64, "standard_deviation_eV": 0.8, "mean_by_metals_eV": {"Ga4": "1.06 at 4 sites", "InGa3": "1.57 at 8 sites", "In2Ga": "1.61 at 6 sites", "InGa2": "1.64 at 28 sites", "In2Ga2": "1.65 at 5 sites", "Ga3": "1.68 at 55 sites"}}}, "cell's_gap_eV": {"r²SCAN": 2.04, "HSE06": 3.14, "DD-PBE0": 4.32, "HISS": 4.13, "HSE06, relaxed": 3.17}, "lowest_at_charge_+2": [{"site": "O 172 (InGa2)", "its_metals_in_the_perfect_film_(and_how_many_O_each_has)": "Ga at 1.86 Å (5 O), Ga at 1.93 Å (5 O), In at 2.10 Å (5 O)", "film's_change": {"furthest_move": "In by 0.77 Å", "move_over_0.5_Å": "1 In, 1 Ga and 1 O", "bonds_made": "1 In–O and 2 Ga–O"}, "atoms_within_3.5_Å_xyz": "Ga -0.45 -0.39 1.98; O 0.69 1.05 1.84; O 0.56 -1.79 1.29; O 0.57 1.18 -2.05; Ga -0.17 2.44 -0.78; O -2.19 -0.46 1.33; In -0.25 -2.80 -0.35; Ga 2.44 0.99 1.10; O -1.95 -1.91 -1.05; O 1.75 2.37 -0.14; O 2.93 0.05 -0.48; O -1.21 2.73 0.84; Ga 2.43 1.04 -1.96", "formation_energy_eV": {"r²SCAN": 2.63, "HSE06": 2.9, "DD-PBE0": 3.94, "HISS": 3.94, "HSE06, relaxed": 2.96}}, {"site": "O 102 (Ga3)", "its_metals_in_the_perfect_film_(and_how_many_O_each_has)": "Ga at 1.86 Å (4 O), Ga at 1.91 Å (5 O), Ga at 1.96 Å (5 O)", "film's_change": {"furthest_move": "Ga by 1.70 Å", "move_over_0.5_Å": "3 Ga, 5 O and 1 In", "bonds_broken": "10 Ga–O", "bonds_made": "1 In–O and 4 Ga–O"}, "atoms_within_3.5_Å_xyz": "O -1.13 1.11 0.21; Ga 0.33 1.51 -0.90; O -0.53 -0.18 -2.15; Ga -1.79 -0.19 1.44; Ga 0.00 -1.90 -1.46; O 1.97 -0.37 1.56; O 1.38 2.31 0.46; O -0.82 -1.57 2.11; O 1.77 -1.96 -0.92; O 1.79 0.79 -2.00; O -1.27 -2.50 -0.40; Ga 1.89 1.44 1.95; Ga 0.96 -1.67 2.40; O -3.19 -0.45 0.27; Ga -2.94 1.26 -0.59", "formation_energy_eV": {"r²SCAN": 2.77, "HSE06": 3.08, "DD-PBE0": 4.13, "HISS": 4.06, "HSE06, relaxed": 3.15}}, {"site": "O 77 (Ga3)", "its_metals_in_the_perfect_film_(and_how_many_O_each_has)": "Ga at 1.86 Å (4 O), Ga at 1.92 Å (5 O), Ga at 1.94 Å (5 O)", "film's_change": {"furthest_move": "Ga by 1.53 Å", "move_over_0.5_Å": "5 Ga, 8 O and 1 In", "bonds_broken": "7 Ga–O", "bonds_made": "1 In–O and 8 Ga–O"}, "atoms_within_3.5_Å_xyz": "O -0.82 -1.48 -0.69; O 0.90 -0.60 1.63; Ga -0.60 1.74 0.82; Ga -0.42 -1.75 1.06; O -2.12 1.01 0.01; O 0.49 1.71 -1.60; O 1.24 1.99 0.87; Ga -0.20 0.37 -2.66; Ga 2.17 1.62 -0.71; Ga -2.64 -0.74 -0.98; Ga 2.57 -1.21 0.96; O 3.14 0.04 -0.51; O -1.36 -1.25 2.60; O -1.99 0.04 -2.61; O -0.74 1.66 2.73; In 0.61 -2.69 -1.94; O 0.92 -0.99 -3.13; Ga -0.12 -0.02 3.48", "formation_energy_eV": {"r²SCAN": 2.83, "HSE06": 3.3, "DD-PBE0": 4.45, "HISS": 4.61, "HSE06, relaxed": 3.36}}, {"site": "O 102 (Ga3)", "its_metals_in_the_perfect_film_(and_how_many_O_each_has)": "Ga at 1.86 Å (4 O), Ga at 1.91 Å (5 O), Ga at 1.96 Å (5 O)", "film's_change": {"furthest_move": "Ga by 1.52 Å", "move_over_0.5_Å": "4 Ga, 1 In and 8 O", "bonds_broken": "2 In–O and 6 Ga–O", "bonds_made": "2 In–O and 6 Ga–O"}, "atoms_within_3.5_Å_xyz": "O -1.36 0.88 0.39; Ga -0.28 1.57 -0.98; O -0.25 -0.09 -2.00; Ga -1.73 -0.79 1.09; Ga 0.18 -1.79 -1.33; O -0.79 -2.17 0.15; O 1.08 2.06 0.35; O 1.98 -0.51 1.66; Ga 1.74 1.33 1.86; O 1.97 -1.97 -0.93; Ga 0.79 -1.62 2.57; O -1.01 -1.39 2.64; Ga -3.12 0.99 -0.54; O 2.22 0.56 -2.46; O -2.05 2.27 -1.60; O -3.38 -0.71 0.29", "formation_energy_eV": {"r²SCAN": 2.85, "HSE06": 3.14, "DD-PBE0": 4.22, "HISS": 4.19}, "notes": ["Converging it again in HSE06 moved an atom by 0.7 Å, to another structure, so that has no value.", "Here or in a minimum beside it the film itself has relaxed for good, for which 0.25 eV, from the search, was added to every method's energy."]}, {"site": "O 136 (InGa2)", "its_metals_in_the_perfect_film_(and_how_many_O_each_has)": "Ga at 1.98 Å (5 O), Ga at 1.99 Å (5 O), In at 2.08 Å (4 O)", "film's_change": {"furthest_move": "O by 1.30 Å", "move_over_0.5_Å": "1 O, 1 In and 1 Ga", "bonds_broken": "3 Ga–O", "bonds_made": "3 In–O and 2 Ga–O"}, "atoms_within_3.5_Å_xyz": "Ga 1.36 0.29 1.75; O -0.38 0.25 -2.22; Ga 1.09 -0.80 -1.96; O 1.27 1.87 0.79; O 1.95 -1.24 1.05; O -0.14 -0.01 2.71; Ga -0.02 2.72 -0.43; O -1.51 2.25 0.71; Ga 0.66 -2.64 0.81; O 1.07 -2.39 -1.10; O 2.70 -0.05 -1.24; In -1.94 0.89 2.23; O -1.20 -2.82 0.35; O 1.37 2.50 -1.67; Ga 2.78 1.74 -0.70", "formation_energy_eV": {"r²SCAN": 2.86, "HSE06": 3.05, "DD-PBE0": 4.02, "HISS": 3.86, "HSE06, relaxed": 3.11}, "notes": ["The fit picked this site."]}], "lowest_at_charge_0,_from_228_starts": [{"site": "O 175 (In2Ga)", "trapped_electrons": {"of_the_highest_filled_level": "In with 3 O has 20% (and gains 0.57 e), In with 4 O has 18% (and gains 0.55 e)", "closest_of_those_metals": "In–In at 3.06 Å, against 3.79 in the perfect film"}, "film's_change": {"furthest_move": "In by 0.44 Å"}, "atoms_within_3.5_Å_xyz": "In -1.13 0.59 1.08; In 1.05 -1.35 0.18; Ga 0.87 1.11 -1.57; O 2.34 0.54 -0.38; O -2.46 -0.46 -0.19; O -0.38 0.11 -2.54; O 0.10 2.49 -0.67; Ga -1.76 -0.97 -1.81; O -0.77 -2.52 -1.48; O 0.08 -3.01 1.03; O 1.54 2.24 1.80; Ga 2.84 1.04 1.34; O -2.44 2.31 0.76", "formation_energy_eV": {"r²SCAN": 3.07, "HSE06": 2.88, "DD-PBE0": 2.99, "HISS": 3.35, "HSE06, relaxed": 2.87}}, {"site": "O 138 (In2Ga2)", "trapped_electrons": {"of_the_highest_filled_level": "In with 4 O has 20% (and gains 0.61 e), In with 4 O has 18% (and gains 0.55 e)", "closest_of_those_metals": "In–In at 2.85 Å, against 3.86 in the perfect film"}, "film's_change": {"furthest_move": "In by 0.76 Å", "move_over_0.5_Å": "1 In", "bonds_broken": "1 In–O and 1 Ga–O"}, "atoms_within_3.5_Å_xyz": "In 0.48 1.24 0.61; In -1.72 -0.15 -0.55; Ga 0.93 -1.86 0.62; O 1.78 -0.38 1.53; O -0.98 -2.24 0.22; O 1.56 -1.49 -1.20; Ga 1.45 0.19 -2.09; O 2.01 1.46 -0.92; O -0.27 0.39 -2.73; O -0.01 1.16 2.78; O 0.10 -2.04 2.51; O -2.31 2.42 0.50; O 0.24 3.33 0.64", "formation_energy_eV": {"r²SCAN": 3.21, "HSE06": 2.97, "DD-PBE0": 3.07, "HISS": 3.36, "HSE06, relaxed": 2.96}}], "level_(+2/0)_from_the_conduction_edge_eV": {"r²SCAN": 0.22, "HSE06": -0.01, "DD-PBE0": -0.47, "HISS": -0.26, "HSE06, relaxed": -0.05}, "methods_agree_on_its_sign": false, "notes": ["In the search, the defect was undone at 42 minima of charge +2, and gains of up to 0.54 eV were added back at 5 of all 499.", "In the search's r²SCAN a refused minimum lay 0.15 eV (11% of the long-range barrier) under the lowest site, in a film that had relaxed for good, with the gain that was then known added back. It wasn't kept, as its own or a neighbouring minimum's test found a still lower film, though it may not have taken all that gain.", "Of the minima that the fit picked, 1 was converged and kept."], "run_times": ["rough r²SCAN relaxations of a search, in our DFT code, 104 runs (179 to 180 atoms): 9 to 43 s each on one H200.", "rough r²SCAN relaxations of a search, in our DFT code, 4 runs (179 atoms): 25 to 33 s each on one H100.", "relaxations with a learned potential, and not DFT, 2 runs (179 atoms): 107 to 129 s each on one shared H100.", "anneals by molecular dynamics, and relaxations with a learned potential, and not DFT, 2 runs (179 atoms): 324 to 337 s each on one shared H100.", "r²SCAN single points at the search's sites, with the search for lower states, in our DFT code, 7 runs (179 atoms): 3,126 to 10,231 s each on 8 vCPUs (AMD EPYC, Intel Xeon).", "r²SCAN single points at the search's sites, with the search for lower states, in our DFT code (179 atoms): 14 s on one H100.", "rough r²SCAN relaxations of a search, in our DFT code, 29 runs (179 atoms): 424 to 3,134 s each on 4 vCPUs (AMD EPYC, Intel Xeon).", "r²SCAN relaxation and single point, in our DFT code, 10 runs (179 atoms): 167 to 695 s each on 8 vCPUs (AMD EPYC, Intel Xeon).", "single points in HSE06, DD-PBE0, HISS, with the search for lower states, in our DFT code, 14 runs (179 atoms): 39 to 57 s each on one H100.", "HSE06 relaxation and single point, in our DFT code, 4 runs (179 atoms): 23 to 30 s each on one H100.", "r²SCAN relaxation and single point, in our DFT code (180 atoms): 15 s on one H200.", "single points in HSE06, DD-PBE0, HISS, with the search for lower states, in our DFT code (180 atoms): 36 s on one H200.", "HSE06 relaxation and single point, in our DFT code (180 atoms): 20 s on one H200.", "single points in r²SCAN, HSE06, DD-PBE0, HISS, with the search for lower states, in our DFT code (180 atoms): 120 s on one H200.", "single points in HSE06, with the search for lower states, in our DFT code (180 atoms): 35 s on one H200.", "HSE06 relaxation and single point, in our DFT code, 6 runs (179 atoms): 376 to 1,030 s each on 16 vCPUs (AMD EPYC, Intel Xeon).", "the whole cell's rough r²SCAN force constants, by finite differences, in our DFT code, 17 runs (179 atoms): 133 to 190 s each on one H100.", "single points in HSE06, DD-PBE0, HISS, with the search for lower states, in our DFT code, 8 runs (179 atoms): 651 to 1,447 s each on 16 vCPUs (AMD EPYC, Intel Xeon).", "r²SCAN saddle search and single point, in our DFT code, 12 runs (179 atoms): 216 to 897 s each on 8 vCPUs (AMD EPYC, Intel Xeon).", "HSE06 saddle search and single point, in our DFT code, 5 runs (179 atoms): 29 to 36 s each on one H100.", "HSE06 saddle search and single point, in our DFT code, 6 runs (179 atoms): 661 to 1,382 s each on 16 vCPUs (AMD EPYC).", "the whole cell's rough r²SCAN force constants, by finite differences, in our DFT code, 3 runs (179 atoms): 8,749 to 10,146 s each on 4 vCPUs (AMD EPYC).", "the molecule O₂ in each method, in our DFT code (2 atoms): 52 s on one H200."]}